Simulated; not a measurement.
{"series": "A free film of a compound in the phase polar orthorhombic (Pca2₁) with (001) faces, 6 layers of cations thick, in a 1×2 cell, at its crystal's own lattice, with 2 × (OH⁻ added on the polarisation's positive face and H⁺ added on its negative one) in the cell, doped with 1 × (1 La for the host's cation and 1 interstitial H) in the cell", "what_changes": "the compound", "about": "These values are gathered from the members' own records, and the series may have further members that aren't given here. A pair of members is compared in the methods that have both. The methods disagree on it if two put it in opposite orders, each by more than any stated margin, and it's otherwise too close to tell if one is within that margin. Signs are counted likewise. A percentage is null where the mean size is within the margin. Agreement between methods doesn't show that they're right.", "quantities": [{"quantity": "the segregation energy from the middle to the top layer, in eV for each atom of the first-named dopant", "methods_and_checks": ["Single points, in VASP unless another code is named, on r²SCAN+rVV10 structures that the learned potential PET-MAD searched, at 0 K with static nuclei. One-shot HSE06 is HSE06's energy and levels on r²SCAN+rVV10's orbitals, without self-consistency. Each member is in the lowest form that was found to keep its phase and its dopants' depth, and their sites in those needn't be alike. r²SCAN+rVV10's segregation energies, against 4 estimated from annealed surfaces (Y in ZrO2 and Al2O3, Ca in MgO and Mg in Al2O3): 143% off on average (our mark is 50%), and 3 are too large in size; 4 of 4 have the right sign. This missed our marks. Their trends across dopants, and the solution energies, are unchecked. A search with twice the effort, from another seed, found a lower form, by over 0.05 eV a cell, in 3 of 35 of the dopants' depths that keep their phase. The largest gain was 1.05 eV a cell, or 70% of their mean solution energy."], "members": [{"member": "HfO2", "note": "Its record lists doubts. With the dopants in the middle, the bonds of a face's layer change by 0.60 Å, though the film passes our mark, so the values that count from it include that rearrangement. Its top is the polarisation's negative face.", "r²SCAN+rVV10": -2.388, "r²SCAN": -2.296, "PBEsol": -1.946, "LDA": -1.991, "one-shot HSE06": -2.273}, {"member": "ZrO2", "note": "Its record lists doubts. With the dopants in the middle, the bonds of a face's layer change by 0.60 Å, though the film passes our mark, so the values that count from it include that rearrangement. Its top is the polarisation's negative face.", "r²SCAN+rVV10": -1.946, "r²SCAN": -1.873, "PBEsol": -1.622, "LDA": -1.684, "one-shot HSE06": -1.939}, {"member": "Hf0.5Zr0.5O2", "note": "Its record lists doubts. With the dopants in the middle, the bonds of a face's layer change by 0.62 Å, though the film passes our mark, so the values that count from it include that rearrangement. Its top is the polarisation's negative face.", "r²SCAN+rVV10": -2.339, "r²SCAN": -2.253, "PBEsol": -1.919, "LDA": -1.98, "one-shot HSE06": -2.257}], "agreement": {"margin": 0.03, "all methods": {"on_each_member's_sign": {"agree": 3, "disagree": 0}, "on_each_pair's_order": {"agree": 2, "disagree": 0, "too_close_to_tell": 1}}, "r²SCAN against r²SCAN+rVV10": {"on_each_member's_sign": {"agree": 3, "disagree": 0}, "on_each_pair's_order": {"agree": 3, "disagree": 0}, "mean_difference": 0.0837, "mean_absolute_difference_as_percent_of_the_mean_size": 3.8, "mean_absolute_difference_in_changes_between_members_as_percent_of_their_mean_size": 4.3}, "PBEsol against r²SCAN+rVV10": {"on_each_member's_sign": {"agree": 3, "disagree": 0}, "on_each_pair's_order": {"agree": 2, "disagree": 0, "too_close_to_tell": 1}, "mean_difference": 0.395, "mean_absolute_difference_as_percent_of_the_mean_size": 17.8, "mean_absolute_difference_in_changes_between_members_as_percent_of_their_mean_size": 26.7}, "LDA against r²SCAN+rVV10": {"on_each_member's_sign": {"agree": 3, "disagree": 0}, "on_each_pair's_order": {"agree": 2, "disagree": 0, "too_close_to_tell": 1}, "mean_difference": 0.339, "mean_absolute_difference_as_percent_of_the_mean_size": 15.3, "mean_absolute_difference_in_changes_between_members_as_percent_of_their_mean_size": 30.5}, "one-shot HSE06 against r²SCAN+rVV10": {"on_each_member's_sign": {"agree": 3, "disagree": 0}, "on_each_pair's_order": {"agree": 2, "disagree": 0, "too_close_to_tell": 1}, "mean_difference": 0.068, "mean_absolute_difference_as_percent_of_the_mean_size": 3.1, "mean_absolute_difference_in_changes_between_members_as_percent_of_their_mean_size": 24.4}}}, {"quantity": "the segregation energy from the middle to the bottom layer, in eV for each atom of the first-named dopant", "methods_and_checks": ["Single points, in VASP unless another code is named, on r²SCAN+rVV10 structures that the learned potential PET-MAD searched, at 0 K with static nuclei. One-shot HSE06 is HSE06's energy and levels on r²SCAN+rVV10's orbitals, without self-consistency. Each member is in the lowest form that was found to keep its phase and its dopants' depth, and their sites in those needn't be alike. r²SCAN+rVV10's segregation energies, against 4 estimated from annealed surfaces (Y in ZrO2 and Al2O3, Ca in MgO and Mg in Al2O3): 143% off on average (our mark is 50%), and 3 are too large in size; 4 of 4 have the right sign. This missed our marks. Their trends across dopants, and the solution energies, are unchecked. A search with twice the effort, from another seed, found a lower form, by over 0.05 eV a cell, in 3 of 35 of the dopants' depths that keep their phase. The largest gain was 1.05 eV a cell, or 70% of their mean solution energy."], "members": [{"member": "HfO2", "note": "Its record lists doubts. With the dopants in the middle, the bonds of a face's layer change by 0.60 Å, though the film passes our mark, so the values that count from it include that rearrangement. Its top is the polarisation's negative face.", "r²SCAN+rVV10": -1.968, "r²SCAN": -1.937, "PBEsol": -1.564, "LDA": -1.449, "one-shot HSE06": -1.877}, {"member": "ZrO2", "note": "Its record lists doubts. With the dopants in the middle, the bonds of a face's layer change by 0.60 Å, though the film passes our mark, so the values that count from it include that rearrangement. Its top is the polarisation's negative face.", "r²SCAN+rVV10": -1.628, "r²SCAN": -1.617, "PBEsol": -1.265, "LDA": -1.162, "one-shot HSE06": -1.599}, {"member": "Hf0.5Zr0.5O2", "note": "Its record lists doubts. With the dopants in the middle, the bonds of a face's layer change by 0.62 Å, though the film passes our mark, so the values that count from it include that rearrangement. Its top is the polarisation's negative face.", "r²SCAN+rVV10": -1.992, "r²SCAN": -1.956, "PBEsol": -1.58, "LDA": -1.516, "one-shot HSE06": -1.897}], "agreement": {"margin": 0.03, "all methods": {"on_each_member's_sign": {"agree": 3, "disagree": 0}, "on_each_pair's_order": {"agree": 2, "disagree": 0, "too_close_to_tell": 1}}, "r²SCAN against r²SCAN+rVV10": {"on_each_member's_sign": {"agree": 3, "disagree": 0}, "on_each_pair's_order": {"agree": 2, "disagree": 0, "too_close_to_tell": 1}, "mean_difference": 0.026, "mean_absolute_difference_as_percent_of_the_mean_size": 1.4, "mean_absolute_difference_in_changes_between_members_as_percent_of_their_mean_size": 6.9}, "PBEsol against r²SCAN+rVV10": {"on_each_member's_sign": {"agree": 3, "disagree": 0}, "on_each_pair's_order": {"agree": 2, "disagree": 0, "too_close_to_tell": 1}, "mean_difference": 0.393, "mean_absolute_difference_as_percent_of_the_mean_size": 21.1, "mean_absolute_difference_in_changes_between_members_as_percent_of_their_mean_size": 13.5}, "LDA against r²SCAN+rVV10": {"on_each_member's_sign": {"agree": 3, "disagree": 0}, "on_each_pair's_order": {"agree": 2, "disagree": 0, "too_close_to_tell": 1}, "mean_difference": 0.487, "mean_absolute_difference_as_percent_of_the_mean_size": 26.1, "mean_absolute_difference_in_changes_between_members_as_percent_of_their_mean_size": 14.6}, "one-shot HSE06 against r²SCAN+rVV10": {"on_each_member's_sign": {"agree": 3, "disagree": 0}, "on_each_pair's_order": {"agree": 2, "disagree": 0, "too_close_to_tell": 1}, "mean_difference": 0.0717, "mean_absolute_difference_as_percent_of_the_mean_size": 3.8, "mean_absolute_difference_in_changes_between_members_as_percent_of_their_mean_size": 18.1}}}, {"quantity": "the solution energy in the middle, against the dopants' and the host's own compounds and free H2O at 0 K, in eV for each atom of the first-named dopant", "methods_and_checks": ["Single points, in VASP unless another code is named, on r²SCAN+rVV10 structures that the learned potential PET-MAD searched, at 0 K with static nuclei. One-shot HSE06 is HSE06's energy and levels on r²SCAN+rVV10's orbitals, without self-consistency. Each member is in the lowest form that was found to keep its phase and its dopants' depth, and their sites in those needn't be alike. r²SCAN+rVV10's segregation energies, against 4 estimated from annealed surfaces (Y in ZrO2 and Al2O3, Ca in MgO and Mg in Al2O3): 143% off on average (our mark is 50%), and 3 are too large in size; 4 of 4 have the right sign. This missed our marks. Their trends across dopants, and the solution energies, are unchecked. A search with twice the effort, from another seed, found a lower form, by over 0.05 eV a cell, in 3 of 35 of the dopants' depths that keep their phase. The largest gain was 1.05 eV a cell, or 70% of their mean solution energy."], "members": [{"member": "HfO2", "note": "Its record lists doubts. With the dopants in the middle, the bonds of a face's layer change by 0.60 Å, though the film passes our mark, so the values that count from it include that rearrangement. Its top is the polarisation's negative face.", "r²SCAN+rVV10": -0.024, "r²SCAN": 0.02, "PBEsol": -0.19, "LDA": -0.527, "one-shot HSE06": 0.09}, {"member": "ZrO2", "note": "Its record lists doubts. With the dopants in the middle, the bonds of a face's layer change by 0.60 Å, though the film passes our mark, so the values that count from it include that rearrangement. Its top is the polarisation's negative face.", "r²SCAN+rVV10": -0.152, "r²SCAN": -0.104, "PBEsol": -0.306, "LDA": -0.617, "one-shot HSE06": -0.039}, {"member": "Hf0.5Zr0.5O2", "note": "Its record lists doubts. With the dopants in the middle, the bonds of a face's layer change by 0.62 Å, though the film passes our mark, so the values that count from it include that rearrangement. Its top is the polarisation's negative face.", "r²SCAN+rVV10": 0.038, "r²SCAN": 0.084, "PBEsol": -0.162, "LDA": -0.479, "one-shot HSE06": 0.135}], "agreement": {"margin": 0.03, "all methods": {"on_each_member's_sign": {"agree": 1, "disagree": 2}, "on_each_pair's_order": {"agree": 2, "disagree": 0, "too_close_to_tell": 1}}, "r²SCAN against r²SCAN+rVV10": {"on_each_member's_sign": {"agree": 2, "disagree": 0, "too_close_to_tell": 1}, "on_each_pair's_order": {"agree": 3, "disagree": 0}, "mean_difference": 0.046, "mean_absolute_difference_as_percent_of_the_mean_size": 64.5, "mean_absolute_difference_in_changes_between_members_as_percent_of_their_mean_size": 2.1}, "PBEsol against r²SCAN+rVV10": {"on_each_member's_sign": {"agree": 1, "disagree": 1, "too_close_to_tell": 1}, "on_each_pair's_order": {"agree": 2, "disagree": 0, "too_close_to_tell": 1}, "mean_difference": -0.173, "mean_absolute_difference_as_percent_of_the_mean_size": 243.0, "mean_absolute_difference_in_changes_between_members_as_percent_of_their_mean_size": 24.2}, "LDA against r²SCAN+rVV10": {"on_each_member's_sign": {"agree": 1, "disagree": 1, "too_close_to_tell": 1}, "on_each_pair's_order": {"agree": 3, "disagree": 0}, "mean_difference": -0.495, "mean_absolute_difference_as_percent_of_the_mean_size": 693.9, "mean_absolute_difference_in_changes_between_members_as_percent_of_their_mean_size": 27.4}, "one-shot HSE06 against r²SCAN+rVV10": {"on_each_member's_sign": {"agree": 2, "disagree": 0, "too_close_to_tell": 1}, "on_each_pair's_order": {"agree": 3, "disagree": 0}, "mean_difference": 0.108, "mean_absolute_difference_as_percent_of_the_mean_size": 151.4, "mean_absolute_difference_in_changes_between_members_as_percent_of_their_mean_size": 8.9}}}, {"quantity": "the solution energy in the top layer, against the dopants' and the host's own compounds and free H2O at 0 K, in eV for each atom of the first-named dopant", "methods_and_checks": ["Single points, in VASP unless another code is named, on r²SCAN+rVV10 structures that the learned potential PET-MAD searched, at 0 K with static nuclei. One-shot HSE06 is HSE06's energy and levels on r²SCAN+rVV10's orbitals, without self-consistency. Each member is in the lowest form that was found to keep its phase and its dopants' depth, and their sites in those needn't be alike. r²SCAN+rVV10's segregation energies, against 4 estimated from annealed surfaces (Y in ZrO2 and Al2O3, Ca in MgO and Mg in Al2O3): 143% off on average (our mark is 50%), and 3 are too large in size; 4 of 4 have the right sign. This missed our marks. Their trends across dopants, and the solution energies, are unchecked. A search with twice the effort, from another seed, found a lower form, by over 0.05 eV a cell, in 3 of 35 of the dopants' depths that keep their phase. The largest gain was 1.05 eV a cell, or 70% of their mean solution energy."], "members": [{"member": "HfO2", "note": "Its record lists doubts. With the dopants in the middle, the bonds of a face's layer change by 0.60 Å, though the film passes our mark, so the values that count from it include that rearrangement. Its top is the polarisation's negative face.", "r²SCAN+rVV10": -2.412, "r²SCAN": -2.276, "PBEsol": -2.136, "LDA": -2.518, "one-shot HSE06": -2.183}, {"member": "ZrO2", "note": "Its record lists doubts. With the dopants in the middle, the bonds of a face's layer change by 0.60 Å, though the film passes our mark, so the values that count from it include that rearrangement. Its top is the polarisation's negative face.", "r²SCAN+rVV10": -2.098, "r²SCAN": -1.976, "PBEsol": -1.928, "LDA": -2.301, "one-shot HSE06": -1.978}, {"member": "Hf0.5Zr0.5O2", "note": "Its record lists doubts. With the dopants in the middle, the bonds of a face's layer change by 0.62 Å, though the film passes our mark, so the values that count from it include that rearrangement. Its top is the polarisation's negative face.", "r²SCAN+rVV10": -2.302, "r²SCAN": -2.169, "PBEsol": -2.08, "LDA": -2.459, "one-shot HSE06": -2.122}], "agreement": {"margin": 0.03, "all methods": {"on_each_member's_sign": {"agree": 3, "disagree": 0}, "on_each_pair's_order": {"agree": 3, "disagree": 0}}, "r²SCAN against r²SCAN+rVV10": {"on_each_member's_sign": {"agree": 3, "disagree": 0}, "on_each_pair's_order": {"agree": 3, "disagree": 0}, "mean_difference": 0.13, "mean_absolute_difference_as_percent_of_the_mean_size": 5.7, "mean_absolute_difference_in_changes_between_members_as_percent_of_their_mean_size": 4.5}, "PBEsol against r²SCAN+rVV10": {"on_each_member's_sign": {"agree": 3, "disagree": 0}, "on_each_pair's_order": {"agree": 3, "disagree": 0}, "mean_difference": 0.223, "mean_absolute_difference_as_percent_of_the_mean_size": 9.8, "mean_absolute_difference_in_changes_between_members_as_percent_of_their_mean_size": 33.8}, "LDA against r²SCAN+rVV10": {"on_each_member's_sign": {"agree": 3, "disagree": 0}, "on_each_pair's_order": {"agree": 3, "disagree": 0}, "mean_difference": -0.155, "mean_absolute_difference_as_percent_of_the_mean_size": 6.8, "mean_absolute_difference_in_changes_between_members_as_percent_of_their_mean_size": 30.9}, "one-shot HSE06 against r²SCAN+rVV10": {"on_each_member's_sign": {"agree": 3, "disagree": 0}, "on_each_pair's_order": {"agree": 3, "disagree": 0}, "mean_difference": 0.176, "mean_absolute_difference_as_percent_of_the_mean_size": 7.8, "mean_absolute_difference_in_changes_between_members_as_percent_of_their_mean_size": 34.7}}}, {"quantity": "the change in the top's vacuum level over the bottom's, with the dopants in the top layer, in eV", "methods_and_checks": ["Single points, in VASP unless another code is named, on r²SCAN+rVV10 structures that the learned potential PET-MAD searched, at 0 K with static nuclei. One-shot HSE06 is HSE06's energy and levels on r²SCAN+rVV10's orbitals, without self-consistency. Each member is in the lowest form that was found to keep its phase and its dopants' depth, and their sites in those needn't be alike. It hasn't been checked against measurements. A search with twice the effort, from another seed, found a lower form, by over 0.05 eV a cell, in 3 of 35 of the dopants' depths that keep their phase. The largest gain was 1.05 eV a cell, or 70% of their mean solution energy. With hydrogen on the faces, the levels depend on which of several nearly tied arrangements is lowest. In 33 of our first 94 watered films with several forms, those within 0.1 eV of each other differed by over 0.5 eV in the vacuum's step, and by up to 1.9 eV, or 30% of an ionisation energy. A doped film often has several nearly tied forms, and which is lowest can change the vacuum's step by 1 eV, or as much as its whole size."], "members": [{"member": "HfO2", "note": "Its record lists doubts. With the dopants in the middle, the bonds of a face's layer change by 0.60 Å, though the film passes our mark, so the values that count from it include that rearrangement. Its top is the polarisation's negative face.", "r²SCAN+rVV10": -0.48, "r²SCAN": -0.48, "PBEsol": -0.45, "LDA": -0.46}, {"member": "ZrO2", "note": "Its record lists doubts. With the dopants in the middle, the bonds of a face's layer change by 0.60 Å, though the film passes our mark, so the values that count from it include that rearrangement. Its top is the polarisation's negative face.", "r²SCAN+rVV10": -0.38, "r²SCAN": -0.38, "PBEsol": -0.36, "LDA": -0.37}, {"member": "Hf0.5Zr0.5O2", "note": "Its record lists doubts. With the dopants in the middle, the bonds of a face's layer change by 0.62 Å, though the film passes our mark, so the values that count from it include that rearrangement. Its top is the polarisation's negative face.", "r²SCAN+rVV10": -0.5, "r²SCAN": -0.5, "PBEsol": -0.48, "LDA": -0.49}], "agreement": {"margin": 0.05, "all methods": {"on_each_member's_sign": {"agree": 3, "disagree": 0}, "on_each_pair's_order": {"agree": 2, "disagree": 0, "too_close_to_tell": 1}}, "r²SCAN against r²SCAN+rVV10": {"on_each_member's_sign": {"agree": 3, "disagree": 0}, "on_each_pair's_order": {"agree": 2, "disagree": 0, "too_close_to_tell": 1}, "mean_difference": 0.0, "mean_absolute_difference_as_percent_of_the_mean_size": 0.0, "mean_absolute_difference_in_changes_between_members_as_percent_of_their_mean_size": 0.0}, "PBEsol against r²SCAN+rVV10": {"on_each_member's_sign": {"agree": 3, "disagree": 0}, "on_each_pair's_order": {"agree": 2, "disagree": 0, "too_close_to_tell": 1}, "mean_difference": 0.0233, "mean_absolute_difference_as_percent_of_the_mean_size": 5.1, "mean_absolute_difference_in_changes_between_members_as_percent_of_their_mean_size": 8.3}, "LDA against r²SCAN+rVV10": {"on_each_member's_sign": {"agree": 3, "disagree": 0}, "on_each_pair's_order": {"agree": 2, "disagree": 0, "too_close_to_tell": 1}, "mean_difference": 0.0133, "mean_absolute_difference_as_percent_of_the_mean_size": 2.9, "mean_absolute_difference_in_changes_between_members_as_percent_of_their_mean_size": 8.3}}}]}